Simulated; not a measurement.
{"formula": "SrLa2Al2O7", "space_group": "I4/mmm", "property": "surface energy and band edges", "of": {"face": "(1 0 1)", "terminations": ["AlO, with O at 0.35 Å beneath it as cut", "O, with La at 0.44 Å beneath it as cut"]}, "method": {"name": "r²SCAN on a slab, with HSE06 for the band edges that are marked so", "program": "dft", "known_error": "In our tests on ten faces, ionisation energies were on average 0.4 eV off in HSE06 and 0.8 in r²SCAN, and up to 1.1 and 1.7 too low (MgO), and seven faces' affinities 0.3 and 0.4 eV off on average, and up to 0.9 and 1.2; the surface energy is untested."}, "notes": ["The slab's two sides differ, so its energy and stress are their means, and any pair of numbers is in the order of the terminations.", "The slab is bare and stoichiometric. A learned potential (PET-OMat) chose its cut and starting positions, from which r²SCAN relaxed it, with its middle held. A reconstruction may have been missed.", "The remaining notes are on the crystal's structure and ground state.", "The gap in r²SCAN is typically 20 to 30% too narrow, by our tests."], "structure": {"cell": {"a": 3.751, "c": 20.582}, "sites": [["Sr", "2a", 0, 0, 0], ["La", "4e", 0, 0, 0.1801], ["Al", "4e", 0, 0, 0.4107], ["O", "2b", 0, 0, 0.5], ["O", "4e", 0, 0, 0.2992], ["O", "8g", 0, 0.5, 0.099]], "relaxed_in": "r²SCAN", "starting_structure": "a calculated one from the Materials Project", "slab": {"atoms": 60, "thickness_A": 18.5, "surface_cell": {"a": 3.75, "b": 10.63, "gamma": 100.2}}}, "values": {"mean_surface_energy_J_per_m2": 1.42, "ionisation_energy_eV": [6.0, 4.19], "electron_affinity_eV": [2.69, 0.88], "ionisation_energy_hse06_eV": [6.69, 4.83], "electron_affinity_hse06_eV": [2.31, 0.45], "mean_tensile_surface_stress_averaged_over_directions_N_per_m": 2.3, "outer_atoms_move_out_from_slab_middle_A": [{"O": 0.18, "Al": -0.07}, {"O": -0.47}]}, "ground_state": {"method": "r²SCAN", "program": "dft", "energy_above_hull_meV_per_atom": 8, "magnetic_order": "none"}, "notes_on_the_results": {"notes": ["The cut breaks 15.3 La–O (2.51 to 2.69 Å), 10.2 Sr–O (2.65 to 2.77 Å) and 7.6 Al–O (1.89 to 2.29 Å) bonds per nm², for the two new faces together.", "Another cut of this face gives 1.44 J/m²."]}, "run_times": {"this_property": ["The learned potential PET-OMat, first guess at the structure, which DFT may not use (12 atoms): 14 s on 4 vCPUs (Intel Xeon).", "The learned potential PET-OMat, screening and relaxations of candidate slabs, 3 runs (at most 128 atoms): from 82 s (1 face) to 9.1 min (13 faces) on 16 vCPUs (AMD EPYC), summing to 13 min.", "r²SCAN relaxation in a fixed cell, 2 runs (25 k-points, cell with vacuum, 4 steps): 9 s (24 atoms) and 43 s (36 atoms) on 4 vCPUs (Intel Xeon).", "r²SCAN single point, 3 runs: from 9 s (12 atoms, 108 k-points) to 28 s (24 atoms, 36 k-points, cell with vacuum) on 4 vCPUs, summing to 58 s.", "r²SCAN single point with band energies, 2 runs: 5 s (12 atoms, 49 k-points, bands at 1 k-point) and 38 s (36 atoms, 36 k-points, bands at 23 k-points, cell with vacuum) on 4 vCPUs.", "HSE06 single point with band energies (12 atoms, 49 k-points, bands at 4 k-points): 9 s on 16 vCPUs (AMD EPYC).", "r²SCAN single point, 6 runs: from 12 s (12 atoms, 84 k-points) to 34 s (36 atoms, 8 k-points, cell with vacuum) on 4 vCPUs (AMD EPYC), summing to 2.2 min.", "r²SCAN single point, 8 runs (cell with vacuum): from 17 s (72 atoms, 4 k-points) to 61 s (144 atoms, 6 k-points) on 16 vCPUs (AMD EPYC), summing to 4.0 min.", "HSE06 single point, 4 runs (cell with vacuum): from 21 s (24 atoms, 16 k-points) to 2.3 min (96 atoms, 4 k-points) on 16 vCPUs (AMD EPYC), summing to 5.3 min.", "r²SCAN relaxation in a fixed cell, 6 runs (cell with vacuum): from 19 s (36 atoms, 10 k-points, 6 steps) to 1.8 min (144 atoms, 6 k-points, 8 steps) on 16 vCPUs (AMD EPYC), summing to 5.8 min.", "r²SCAN single point with band energies, 3 runs (cell with vacuum): from 40 s (60 atoms, 12 k-points, bands at 24 k-points) to 2.6 min (144 atoms, 6 k-points, bands at 17 k-points) on 16 vCPUs (AMD EPYC), summing to 4.8 min.", "Together these used 9.2 vCPU-hours.", "These runs were for 4 cuts of its faces together."]}}